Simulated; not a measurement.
{"property": "adsorption energy", "adsorbate": "InBr3", "adsorbate_name": "indium tribromide", "adsorbate_formula": "Br3In", "surface": "α-cristobalite SiO₂(101) with 4.9 single silanols per nm²", "series": ["Adsorption of compounds of In on α-cristobalite SiO₂(101) with 4.9 single silanols per nm², changing the ligands", "Adsorption of the compounds MBr3 on α-cristobalite SiO₂(101) with 4.9 single silanols per nm², changing the central atom M"], "definition": "The energy of the slab with one adsorbate, less those of the relaxed clean slab and the free adsorbate, so that a negative one means binding. It has no zero-point, thermal or spin–orbit term.", "method": "Plane-wave PAW DFT, with a dipole correction and Gaussian smearing of 0.01 eV, extrapolated to none. r²SCAN+rVV10 relaxed the slabs at a cutoff of 570 eV with the Γ point. rev-vdW-DF2, RPBE-D3, HSE06-D3 and ωB97M-V are self-consistent single points on those structures, at 510 eV (570 for ωB97M-V). D3 is the dftd3 library's, with zero damping for RPBE and Becke–Johnson damping for HSE06. The free adsorbate is in a box, at Γ. The DFT code's cutoffs are the middle of a smooth edge, and its single points have its search for lower electronic states. The slab's runs have no spin, and that with the adsorbate was tested for a magnetic state.", "slab": "The slab was cut from the bulk crystal, with two sheets of tetrahedra. Its lowest layers are held at the bulk's places, and their cut bonds are capped with H. Its top was annealed with the learned potential PET-MAD-S 1.6, and r²SCAN+rVV10 then chose among several forms. Its cell has 64 O, 32 Si and 16 H, and one adsorbate on one side, which is 0.61 per nm².", "search": "The learned potential PET-MAD with D3 and another learned potential proposed poses from 208 starts and 48 further moves. DFT took a few steps in 10 trials, and went on to relax 4. The search was for the whole molecule, and didn't look for its reactions, whose products may lie much lower. Starts were put in contact, so a barrier may lie between the gas and a structure here.", "known_errors": "Against 14 measured energies of small molecules on hydroxylated silica, r²SCAN+rVV10 failed our check. It missed them by 0.51 eV on average (95% of their mean), mostly binding too strongly, and changes between like cases by 0.30 eV (326%). The other methods' errors in the energies were 83% in rev-vdW-DF2, 78% in RPBE-D3, 101% in HSE06-D3 and 93% in ωB97M-V. All but one of those cases set a powder against the best site of a small patch of glass, which has deep hollows and strained Si. They leave out additions across a Si–O bond, by a rule made after the first results. On quartz, the one crystal, r²SCAN+rVV10's error was 5%. None of those adsorbates had Br or In. In 76 adsorptions of molecules on silicon and, less often, its oxide and nitride, mostly weak ones, the mean differences from our values corrected to CCSD(T) were 8% (0.05 eV) for r²SCAN+rVV10, 10% for rev-vdW-DF2, 12% for ωB97M-V, 15% for RPBE-D3 and 17% for HSE06-D3. In 70 random cases, two searches that were at least as thorough as this one differed by over 0.05 eV in five (by up to 1.2 eV, or about 50%), and in a sixth only one of them found a minimum with the molecule whole. So a lower structure is missed in a few per cent or more. In 25 cases, 1.3 to 2 times the area moved the energy by 0.02 eV on average (1%), and 0.19 at most. In 27 cases on nine crystalline faces, a slab half as thick again moved it by 0.01 eV on average (1%) and 0.08 at most, but on rutile TiO₂(110) the thickness moved it by up to 0.3 eV (12%).", "notes": ["The energies count from a single molecule, but its vapour can be largely dimers or larger clusters, from which it would bind less strongly."], "adsorption_energy_eV": {"r²SCAN+rVV10": -1.25, "rev-vdW-DF2": -1.04, "RPBE-D3": -0.95, "HSE06-D3": -1.33, "ωB97M-V": -1.24}, "agreement": "The 5 functionals agree on the sign. They span 0.38 eV, or 30% of r²SCAN+rVV10's value.", "log10_of_the_desorption_rate_per_s": {"about": "Only an estimate, which takes the binding energy for the barrier. Its prefactor of 1e16 per second is assumed, and could be off by two or three powers of ten. Each 0.1 eV of error in the energy is about another, and r²SCAN+rVV10 mostly binds too strongly, so the true rate is probably higher, and may lie outside the range. A reaction may come first.", "150 °C": {"r²SCAN+rVV10": 1, "range_over_the_functionals": [0, 5]}, "300 °C": {"r²SCAN+rVV10": 5, "range_over_the_functionals": [4, 8]}}, "in_r²SCAN+rVV10": {"geometry": {"about": "A bond here is a distance within 0.4 Å of the sum of two covalent radii, or 0.3 Å with H.", "binding": "Its In is bonded to 1 O of the surface. It accepts 2 hydrogen bonds.", "bonds_to_the_surface": {"adsorbate In (which had bonds to 3 Br) to surface O (which had bonds to 1 H and 1 Si)": {"ang": [2.23], "bond_index_ICOBI": [0.31]}}, "hydrogen_bonds_ang": [{"surface O–H···Br": 2.42}, {"surface O–H···Br": 2.52}], "height_of_its_lowest_Br_over_the_outermost_O_ang": 1.63, "its_most_changed_bonds_free_and_adsorbed_ang": {"Br–In": [[2.439, 2.489], [2.439, 2.481], [2.439, 2.452]]}, "angles_free_and_adsorbed_deg": {"at its bonded In": [[120.0, 120.0, 120.0], [116.6, 117.7, 119.5]]}, "largest_move_in_the_slab_but_for_H_ang": {"O": 0.34}, "shortest_distance_to_its_periodic_images_ang": 8.9}, "parts_of_the_energy_eV": {"straining_the_slab": 0.26, "straining_the_adsorbate": 0.13, "joining_the_two_in_those_shapes": -1.64}, "rVV10's_term_within_the_whole_eV": -0.28, "bader_charges_e": {"net_on_the_adsorbate's_atoms": -0.02, "at_its_closest_bonds_before_and_after": {"adsorbate In (which had bonds to 3 Br)": [1.41, 1.53], "surface O (which had bonds to 1 H and 1 Si)": [-1.45, -1.45]}}, "dipole_of_the_free_adsorbate_debye": 0.0, "shift_of_the_vacuum_level_on_adsorption_eV": 0.34, "vibrations": {"about": "Harmonic and unscaled. The slab is fixed but for atoms bonded to the adsorbate (unless 6.5 or more times as heavy as their partner), so some modes are partly the slab's. The zero-point change is with all of it fixed. The adsorbed list has only modes with over 12% of their kinetic energy on the adsorbate, so it may lack the In–O stretching against the surface, in which mostly the slab's lighter atom moves. Modes against the surface are rough, and those under 100 cm⁻¹ aren't listed.", "free_per_cm": [284, 282, 210], "adsorbed_per_cm": [272, 257, 203, 124], "change_of_zero_point_energy_on_adsorption_eV": 0.02}, "structure": {"about": "In Å, from the slab's nearest atom, with z along the outward normal.", "cell_ang": [[12.857, 0.0, 0.0], [-2.052, 12.692, 0.0], [0.0, 0.0, 29.0]], "adsorbate": ["In -0.38 0.57 2.13", "Br -2.24 -1.03 2.58", "Br -0.97 2.94 1.70", "Br 1.80 0.02 3.11"], "nearest_atoms_of_the_slab": ["O 0.00 0.00 0.00", "H -3.39 -0.46 0.53", "H -3.26 3.06 0.65", "H 0.02 -0.97 -0.12", "O -3.59 0.03 -0.29", "O -3.95 3.51 0.15", "Si 0.16 0.88 -1.41", "O -1.18 1.70 -1.69", "O -2.32 5.14 -1.23", "O 1.42 1.87 -1.28"]}}, "orbital_levels_from_the_vacuum_eV": {"about": "A thin slab's edges differ from a thick crystal's, and may be those of either face. An empty level within 1.2 eV of the vacuum is left out.", "r²SCAN+rVV10": {"clean_slab_over_the_whole_zone": {"highest_filled": -8.31, "lowest_empty": -1.59}, "free_adsorbate": {"highest_filled": -7.74, "lowest_empty": -3.61}, "with_the_adsorbate_on_the_mesh": {"highest_filled": -7.63, "lowest_empty": -3.21, "shares_of_those_on_the_adsorbate": [0.99, 0.9]}}, "HSE06": {"clean_slab_over_the_whole_zone": {"highest_filled": -9.17, "lowest_empty": -1.4}, "free_adsorbate": {"highest_filled": -8.32, "lowest_empty": -3.39}, "with_the_adsorbate_on_the_mesh": {"highest_filled": -8.17, "lowest_empty": -2.95, "shares_of_those_on_the_adsorbate": [0.99, 0.89]}}}, "runs_below": "They are those on the slab with its adsorbate, and any that ran out of memory. The references' had like inputs, and are left out with their warnings. The first steps were stopped after six on purpose, which the DFT code can call a failure.", "run_times": ["relaxations with a learned potential, and not DFT (116 atoms): 27 s on one shared H100.", "search for poses with the learned potential PET-MAD-S 1.6.0 and D3 (116 atoms): 1,525 s on 16 vCPUs (AMD EPYC).", "r²SCAN+rVV10 first steps from several poses in the DFT code, 3 runs (116 atoms): 149 to 413 s each on 8 vCPUs (AMD EPYC).", "r²SCAN+rVV10 relaxation, 3 runs (116 atoms): 94 to 128 s each on 8 vCPUs (AMD EPYC).", "r²SCAN+rVV10 forces at displaced structures, for vibrations, in the DFT code (116 atoms): 1,540 s on 8 vCPUs (AMD EPYC).", "r²SCAN+rVV10 single point, 2 runs (116 atoms): 136 to 251 s each on 8 vCPUs (AMD EPYC).", "rev-vdW-DF2 and RPBE single points (116 atoms): 45 s on 8 vCPUs (AMD EPYC).", "HSE06 single point (116 atoms): 14 s on one H200.", "ωB97M-V single point (116 atoms): 21 s on one H200."]}